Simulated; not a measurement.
{"formula": "CaAuAs", "space_group": "P6_3/mmc", "property": "shifts of the vibrations at Γ with pressure", "method": {"name": "harmonic modes at Γ, from force constants by perturbation theory in r²SCAN, in cells with 2% less and more volume, with the shape and atoms relaxed", "program": "The DFT code, with our own scripts for the modes and their slopes", "known_error": "In our only test on a metal, Sb, the slope was nearly twice the measured one, while in 14 insulators without moments, half of 62 measured slopes, all under 10 cm⁻¹ per GPa, were met within 0.4."}, "notes": ["A Grüneisen parameter is −d ln ν/d ln V, and a slope is that times the frequency over the bulk modulus, both at zero pressure and 0 K.", "Under 50 cm⁻¹ neither a Grüneisen parameter nor a slope counts as a value, since a small error in the forces can change them much.", "In our tests, two codes' Grüneisen parameters differed by up to 0.15 for lines above 170 cm⁻¹, and mostly by up to 0.4 for those from 90 to 150, and none under 90 was compared. For a line near 90 cm⁻¹ that pressure softens fast, they were −5.9 and −4.4.", "In our tests on 20 non-magnetic metals in r²SCAN, 1.5 times the k-points along each axis changed the highest line's Grüneisen parameter by 3% or less in 18, and by 10 and 14% in the other two.", "The k-points can move a metal's low modes far: in our tests a denser mesh raised one by half in one metal, and made a large imaginary one real in another.", "The values leave out spin–orbit coupling."], "caution": "Some of these results are doubtful; see the notes after them.", "values": {"highest_mode_slope_cm-1_per_GPa": 5.7, "highest_mode_gruneisen_parameter": 1.55, "least_gruneisen_parameter_of_modes_from_50_cm-1": 0.8, "modes": [{"frequency_cm-1": 21, "symmetry": "A2u", "allowed_in": "infrared", "gruneisen_parameter": null, "slope_cm-1_per_GPa": null, "kinetic_energy_and_motion": "As 67%, Au 31%"}, {"frequency_cm-1": 49, "symmetry": "B1g", "allowed_in": "neither Raman nor infrared", "gruneisen_parameter": null, "slope_cm-1_per_GPa": null, "kinetic_energy_and_motion": "Au 90%"}, {"frequency_cm-1": 50, "symmetry": "E2g", "allowed_in": "Raman", "gruneisen_parameter": null, "slope_cm-1_per_GPa": null, "kinetic_energy_and_motion": "Au 78%, As 22%"}, {"frequency_cm-1": 97, "symmetry": "B1g", "allowed_in": "neither Raman nor infrared", "gruneisen_parameter": 0.8, "slope_cm-1_per_GPa": 1.3, "kinetic_energy_and_motion": "As 90%"}, {"frequency_cm-1": 122, "symmetry": "E2u", "allowed_in": "neither Raman nor infrared", "gruneisen_parameter": 2.8, "slope_cm-1_per_GPa": 5.5, "kinetic_energy_and_motion": "Ca 100%"}, {"frequency_cm-1": 128, "symmetry": "E1u", "allowed_in": "infrared", "gruneisen_parameter": 2.7, "slope_cm-1_per_GPa": 5.5, "kinetic_energy_and_motion": "Ca 79%, Au 20%"}, {"frequency_cm-1": 151, "symmetry": "A2u", "allowed_in": "infrared", "gruneisen_parameter": 2.5, "slope_cm-1_per_GPa": 6.2, "kinetic_energy_and_motion": "Ca 86%"}, {"frequency_cm-1": 171, "symmetry": "E1u", "allowed_in": "infrared", "gruneisen_parameter": 2.24, "slope_cm-1_per_GPa": 6.1, "kinetic_energy_and_motion": "As 75%, Au 17%; stretches Au–As"}, {"frequency_cm-1": 172, "symmetry": "E2g", "allowed_in": "Raman", "gruneisen_parameter": 2.09, "slope_cm-1_per_GPa": 5.8, "kinetic_energy_and_motion": "As 78%, Au 22%; stretches Au–As"}, {"frequency_cm-1": 227, "symmetry": "B2u", "allowed_in": "neither Raman nor infrared", "gruneisen_parameter": 1.55, "slope_cm-1_per_GPa": 5.7, "kinetic_energy_and_motion": "Ca 100%"}], "bulk_modulus_GPa": 62, "percent_change_of_axes_for_1_percent_of_volume": {"a": 0.19, "c": 0.62}}, "structure": {"cell": {"a": 4.411, "c": 7.966}, "sites": [["Ca", "2a", 0, 0, 0], ["Au", "2c", "1/3", "2/3", 0.25], ["As", "2d", "1/3", "2/3", 0.75]], "relaxed_in": "r²SCAN", "starting_structure": "a calculated one from the Materials Project"}, "ground_state": {"method": "r²SCAN", "program": "dft", "energy_above_hull_meV_per_atom": 0, "magnetic_order": "none"}, "notes_on_the_results": {"notes": ["The line at 21 cm⁻¹ would turn imaginary within the range of volume, so its slope holds only close to the relaxed crystal.", "If it's really a metal, free electrons largely hide the infrared lines.", "A separate calculation of its harmonic spectrum, by frozen waves, found no imaginary mode at its own wavevectors."]}, "run_times": {"this_property": ["r²SCAN relaxation in a fixed cell, 5 runs (6 atoms, 847 k-points, 1 step): 6 to 7 s each on 16 vCPUs (AMD EPYC), summing to 32 s.", "r²SCAN DFPT Γ-point phonons with their ground state, 3 runs (6 atoms, 847 k-points): 2.7 to 3.2 min each on 16 vCPUs (AMD EPYC), summing to 9.1 min.", "Together these used 2.6 vCPU-hours."]}}